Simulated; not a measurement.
{"formula": "C27H26O5S", "space_group": "P1", "property": "spin–orbit splittings at the band edges", "method": {"name": "r²SCAN with spin–orbit coupling", "program": "dft", "known_error": "In our tests on 11 semiconductors with no atom heavier than tellurium, r²SCAN's split-off energies were typically 5% under the measured ones (in Carrier and Wei, arXiv:cond-mat/0403409), while its gaps are usually too narrow, and its spin splittings have had only one test against measurement (Sakano et al., arXiv:1205.3005)."}, "notes": ["The bands, and so the gap, were made self-consistent with spin–orbit coupling, with no atom moved.", "Coordinates of k are in the reciprocal axes of the conventional cell.", "The remaining notes are on the crystal's structure and ground state.", "In a crystal of molecules, the gap in r²SCAN+rVV10 was typically 35 to 45% narrower than by G₀W₀ in our tests."], "structure": {"cell": {"a": 4.585, "b": 11.165, "c": 11.859, "alpha": 115.06, "beta": 97.26, "gamma": 94.35}, "sites": [["C", "1a", 0, 0, 0], ["C", "1a", 0.0027, 0.6053, 0.6748], ["C", "1a", 0.0086, 0.8338, 0.6791], ["C", "1a", 0.0381, 0.3871, 0.6451], ["C", "1a", 0.1151, 0.238, 0.2205], ["C", "1a", 0.1742, 0.7438, 0.7243], ["C", "1a", 0.2003, 0.1053, 0.0091], ["C", "1a", 0.2236, 0.6633, 0.1106], ["C", "1a", 0.2445, 0.3027, 0.6757], ["C", "1a", 0.2572, 0.224, 0.1193], ["C", "1a", 0.3158, 0.1871, 0.5829], ["C", "1a", 0.3395, 0.5655, 0.139], ["C", "1a", 0.3671, 0.3435, 0.8022], ["C", "1a", 0.3572, 0.7959, 0.1814], ["C", "1a", 0.512, 0.1139, 0.6169], ["C", "1a", 0.5607, 0.2696, 0.8357], ["C", "1a", 0.5832, 0.5979, 0.2342], ["C", "1a", 0.5992, 0.8296, 0.2776], ["C", "1a", 0.635, 0.1546, 0.7429], ["C", "1a", 0.713, 0.7307, 0.3049], ["C", "1a", 0.7397, 0.4105, 0.4823], ["C", "1a", 0.8065, 0.7654, 0.5494], ["C", "1a", 0.8578, 0.014, 0.1007], ["C", "1a", 0.8877, 0.5538, 0.5341], ["C", "1a", 0.9162, 0.1327, 0.2115], ["C", "1a", 0.9404, 0.871, 0.8821], ["C", "1a", 0.9676, 0.6272, 0.005], ["H", "1a", 0.0441, 0.6388, 0.926], ["H", "1a", 0.073, 0.5595, 0.4852], ["H", "1a", 0.161, 0.3305, 0.3068], ["H", "1a", 0.1671, 0.9142, 0.6819], ["H", "1a", 0.2198, 0.1551, 0.4846], ["H", "1a", 0.2356, 0.4622, 0.0855], ["H", "1a", 0.3138, 0.0933, 0.9309], ["H", "1a", 0.2682, 0.8737, 0.1615], ["H", "1a", 0.3125, 0.4343, 0.8739], ["H", "1a", 0.3952, 0.7364, 0.6996], ["H", "1a", 0.418, 0.3047, 0.1273], ["H", "1a", 0.5695, 0.0249, 0.5439], ["H", "1a", 0.5391, 0.4067, 0.523], ["H", "1a", 0.6564, 0.3018, 0.9344], ["H", "1a", 0.621, 0.8212, 0.55], ["H", "1a", 0.6738, 0.5211, 0.2551], ["H", "1a", 0.6799, 0.3642, 0.3795], ["H", "1a", 0.7011, 0.9329, 0.3325], ["H", "1a", 0.7002, 0.9316, 0.0917], ["H", "1a", 0.7867, 0.0973, 0.7693], ["H", "1a", 0.7748, 0.7999, 0.8901], ["H", "1a", 0.8064, 0.1436, 0.2904], ["H", "1a", 0.8089, 0.6062, 0.7214], ["H", "1a", 0.7976, 0.692, 0.0349], ["H", "1a", 0.8393, 0.3913, 0.6896], ["H", "1a", 0.8642, 0.5242, 0.9707], ["O", "1a", 0.1939, 0.5195, 0.6959], ["O", "1a", 0.2087, 0.8174, 0.8582], ["O", "1a", 0.6751, 0.6344, 0.5184], ["O", "1a", 0.8273, 0.8897, 0.7732], ["O", "1a", 0.9469, 0.3353, 0.5134], ["S", "1a", 0.0159, 0.7754, 0.4303]], "relaxed_in": "r²SCAN+rVV10", "starting_structure": "a measured one from the Crystallography Open Database"}, "values": {"r²SCAN_gap_without_the_coupling_eV": 3.8, "r²SCAN_gap_with_the_coupling_eV": 3.8, "valence_top_at": "zone-boundary point k = (0.5, −0.5, 0)", "conduction_bottom_at": "zone-boundary point k = (0, 0.5, −0.5)", "valence_spin_splitting_meV": 0, "valence_spin_splitting_coefficient_α_eV_Å": "under 0.05", "conduction_spin_splitting_meV": 0, "conduction_spin_splitting_coefficient_α_eV_Å": "under 0.05"}, "ground_state": {"method": "r²SCAN+rVV10", "program": "dft", "energy_above_hull_meV_per_atom": 208, "magnetic_order": "none"}, "notes_on_the_results": {"notes": ["Without the coupling, neither edge is a threefold level that lies clear of the other bands, so no split-off energy is given.", "Spins at the valence edge: the band's two branches lie within 1 meV of each other. Near the zone-boundary point k = (0.5, −0.5, 0) they have no splitting that is linear in k, or one with a coefficient under 0.05 eV Å.", "Spins at the conduction edge: the band's two branches lie within 1 meV of each other. Near the zone-boundary point k = (0, 0.5, −0.5) they have no splitting that is linear in k, or one with a coefficient under 0.05 eV Å."]}, "run_times": {"this_property": ["r²SCAN single point, 2 runs (59 atoms): 13 s (20 k-points) and 33 s (72 k-points) on 16 vCPUs (AMD EPYC).", "r²SCAN single point with band energies, 2 runs (59 atoms, 20 k-points): 26 s (bands at 37 k-points) and 41 s (bands at 70 k-points) on 16 vCPUs (AMD EPYC).", "r²SCAN+SOC single point with band energies (59 atoms, 20 k-points, with a search for the band edges over many further k-points): 2.3 min on 16 vCPUs (AMD EPYC).", "Together these used 66 vCPU-minutes."]}}